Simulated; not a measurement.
{"case": "Ga in place of Si at the interface of SiO₂ on Si(111), abrupt model", "method": "The results below are calculated by density functional theory, and not measured. Each follows the name of its functional. The learned potential PET-MAD relaxed 279 starting structures. From its lowest and displacements of the best, r²SCAN in our DFT code (PAW, 500 eV, Gaussian smearing of 0.1 eV) relaxed 31 to 0.02 eV/Å on a shifted 3×3 k-mesh, and gave the listed sites' values on 6×6. The slab has a dipole correction. Its two ends are held, at the distance that PET-MAD's relaxation or else the clean cell gave, unless r²SCAN's stress across it was over 0.3 GPa and so reset that. HSE06, also in our DFT code, ran on the whole cell at r²SCAN's structures. Its value is its difference from r²SCAN on 3×3, added to r²SCAN's. Taking that on 2×2 instead moves the energies and shifts that are given by up to 0.01 eV. For the lower density, only each region's lowest site, and any undistorted rival of a distorted one, were relaxed again by r²SCAN in a wider cell, with spin where they had it and values on 3×3. The meshes leave a change of under about 0.03 eV between the densities unresolved. A site has spin only where a moment is given. Nothing has spin–orbit coupling.", "check_against_measurements": "This method failed its check against measurements: at Si/SiO₂, r²SCAN missed six segregation energies from silicon's interior by 0.46 eV (root mean square), binding all five donors and acceptors 0.4 to 0.5 eV too weakly, and HSE06 did no better. Four energies that involve the oxide's interior put the dopant 2.5 to 4.6 eV too high there, and five potential steps missed measured changes in the band offset, mostly at unknown densities of dopant, by 1.06 eV, against 0.64 eV for guessing no change. No measurement tested the offsets themselves, which site is lowest, or any interface but SiO₂ on Si and on SiC.", "numerical_checks": "In 13 cases at insulators, r²SCAN single points in VASP came within 0.06 eV of our DFT code's for one segregation energy each and any shift, and a finer k-mesh moved those by up to 0.03 eV. A longer search found one lower site for that energy, of N by 0.18 eV, and a form of Se in Si that only a dense sheet can take.", "limits": "This is one ordered interface at 0 K, with one dopant atom in each cell. It has no steps, dislocations, vacancies, clusters or second phases, which can dominate a real sample, and nothing tests whether so much of the dopant would dissolve.", "interface": "Calculated figures here are r²SCAN's, unless another method is named. The slab has 30 Å of Si(111), at r²SCAN's lattice constant (a = 5.444 Å), under 14 Å of SiO₂. The oxide is one small network of SiO₄ tetrahedra, of about 2.4 g/cm³ on average, which stands in for the glass but repeats with the cell. The middle of its widest cage is about 2.8 Å from the nearest atom. No bond dangles, and hydrogen closes both outer faces. The cell has four Si atoms that bond both to O and to the semiconductor, with which they are counted. They lie in one plane, and each has one O neighbour. It is from 256 networks that were annealed by switching bonds under a model of springs. Of the denser ones with this bonding, the learned potential PET-MAD picked and annealed four of low energy, and r²SCAN's energies chose among those. A real interface has many local structures, and this is only one. It was relaxed in r²SCAN with its top free, and its outer atoms at both ends are held from then on. Two dozen coolings of 3 ps with PET-MAD, which began at 700 to 1900 K, reached no lower structure (by more than 0.015 eV, once r²SCAN had relaxed the nearest).", "definitions": "The segregation energy is that of the cell with Ga on the lowest site found at the interface, less that with it on the lowest found in one side's interior, both in place of Si. It is negative where the dopant prefers the interface, which reaches from about 4.3 Å under the boundary to 2.9 Å over it. The boundary is the height at which Si, below, meets SiO₂. The energies in sites count from that lowest site at the interface. Every cell is neutral and has one dopant, so in an interior too the dopants form a sheet. Its carriers can pass to the other side, 1 to 2 nm away, so that reference isn't a bulk crystal's at a set Fermi level. The shift, or potential step, is the rise that the dopant gives to the bands of SiO₂ against those of Si, from the electrostatic potential at each side's deep atoms. Ga was also tried in place of O or as an interstitial, with DFT only where the potential put that near the lowest. Sites that replace different atoms are compared at the chemical potentials that the crystals Si and SiO₂ set, which is the oxygen-poor limit, with silica or germania in the quartz form.", "warnings": ["Some of these results are doubtful; see the notes after them."], "dopant_density_in_1e14_per_cm2": 1.95, "segregation_energy_eV": {"from the interior of Si": {"r2SCAN": -0.22, "HSE06": -0.23}, "from the interior of SiO₂": {"r2SCAN": null, "HSE06": null}}, "potential_step_eV": {"r2SCAN": 0.17, "HSE06": 0.14}, "lowest_site_at_the_interface": {"relaxed_in": "r2SCAN", "place": "the third atomic layer of Si", "sort": "in place of Si", "height_over_the_boundary_A": -3.7, "neighbours": "4 Si at 2.41 to 2.43 Å", "replaces_atom": 11}, "partition_energy_eV": {"inside SiO₂ less inside Si": {"r2SCAN": null, "HSE06": null}}, "at_a_lower_density_in_r2SCAN": {"dopant_density_in_1e14_per_cm2": 0.49, "segregation_energy_eV": {"from the interior of Si": -0.23, "from the interior of SiO₂": null}, "potential_step_eV": 0.05, "neighbours_at_the_interface": "4 Si at 2.40 to 2.44 Å"}, "sites": [{"relaxed_in": "r2SCAN", "place": "the interior of Si", "sort": "in place of Si", "height_over_the_boundary_A": -13.3, "neighbours": "4 Si at 2.38 to 2.39 Å", "replaces_atom": 33, "counts_as_the_interface": false, "energy_eV": {"r2SCAN": 0.22, "HSE06": 0.23}}, {"relaxed_in": "r2SCAN", "place": "the sixth atomic layer of Si", "sort": "in place of Si", "height_over_the_boundary_A": -7.9, "neighbours": "4 Si at 2.39 to 2.40 Å", "replaces_atom": 22, "counts_as_the_interface": false, "energy_eV": {"r2SCAN": 0.17}}, {"relaxed_in": "r2SCAN", "place": "the third atomic layer of Si", "sort": "in place of Si", "height_over_the_boundary_A": -3.8, "neighbours": "4 Si at 2.39 to 2.40 Å", "replaces_atom": 10, "counts_as_the_interface": true, "energy_eV": {"r2SCAN": 0.11}, "potential_step_eV": {"r2SCAN": 0.14}}, {"relaxed_in": "r2SCAN", "place": "the third atomic layer of Si", "sort": "in place of Si", "height_over_the_boundary_A": -3.7, "neighbours": "4 Si at 2.41 to 2.43 Å", "replaces_atom": 11, "counts_as_the_interface": true, "energy_eV": {"r2SCAN": 0.0, "HSE06": 0.0}, "potential_step_eV": {"r2SCAN": 0.17, "HSE06": 0.14}}, {"relaxed_in": "r2SCAN", "place": "the second atomic layer of Si", "sort": "in place of Si", "height_over_the_boundary_A": -1.6, "neighbours": "4 Si at 2.39 to 2.41 Å", "replaces_atom": 6, "counts_as_the_interface": true, "energy_eV": {"r2SCAN": 0.22}, "potential_step_eV": {"r2SCAN": -0.02}}, {"relaxed_in": "r2SCAN", "place": "the second atomic layer of Si", "sort": "in place of Si", "height_over_the_boundary_A": -1.4, "neighbours": "4 Si at 2.40 to 2.45 Å", "replaces_atom": 7, "counts_as_the_interface": true, "energy_eV": {"r2SCAN": 0.07, "HSE06": 0.07}, "potential_step_eV": {"r2SCAN": 0.0, "HSE06": -0.05}}, {"relaxed_in": "r2SCAN", "place": "the first atomic layer of Si", "sort": "in place of Si", "height_over_the_boundary_A": -0.7, "neighbours": "1 O at 1.83 Å and 3 Si at 2.42 to 2.44 Å", "replaces_atom": 3, "counts_as_the_interface": true, "energy_eV": {"r2SCAN": 0.49}, "potential_step_eV": {"r2SCAN": 0.52}}, {"relaxed_in": "r2SCAN", "place": "the interior of SiO₂", "sort": "in place of Si", "height_over_the_boundary_A": 6.7, "neighbours": "4 O at 1.79 to 1.83 Å", "replaces_atom": 99, "moment_muB": {"r2SCAN": 0.5}, "counts_as_the_interface": false, "energy_eV": {"r2SCAN": 5.07}, "raises_the_upper_ends_levels_against_the_lowers_by_eV": {"r2SCAN": 2.82}}, {"relaxed_in": "r2SCAN", "place": "the interior of SiO₂", "sort": "in place of Si", "height_over_the_boundary_A": 6.8, "neighbours": "4 O at 1.78 to 1.83 Å", "replaces_atom": 86, "moment_muB": {"r2SCAN": 0.5}, "counts_as_the_interface": false, "energy_eV": {"r2SCAN": 5.01}, "raises_the_upper_ends_levels_against_the_lowers_by_eV": {"r2SCAN": 2.71}}, {"relaxed_in": "r2SCAN", "place": "the interior of SiO₂", "sort": "as an interstitial", "height_over_the_boundary_A": 9.6, "neighbours": "4 O at 2.53 to 3.00 Å and 1 Si at 3.61 Å", "moment_muB": {"r2SCAN": 0.8}, "counts_as_the_interface": false, "energy_eV": {"r2SCAN": 2.12}, "raises_the_upper_ends_levels_against_the_lowers_by_eV": {"r2SCAN": -1.96}}], "change_in_an_electrons_potential_energy": {"about": "In r²SCAN, with the dopant on that lowest site: the median over the other atoms in slices of 4 Å, against the deep atoms of Si.", "height_over_the_boundary_A": [-29, -26, -22, -18, -14, -11, -6, -2, 2, 6, 10, 13], "eV": [-0.01, -0.01, -0.01, 0.01, 0.04, 0.06, 0.13, 0.12, 0.17, 0.17, 0.17, 0.17]}, "why_null": ["For r²SCAN's segregation energy from SiO₂, HSE06's segregation energy from SiO₂, r²SCAN's partition energy, HSE06's partition energy and the lower density's energy from SiO₂: inside SiO₂ the dopant trades charge with Si, so that its energy there is largely that of charging the slab, and depends on its depth."], "structures": {"about": "Cartesian positions in Å, both relaxed in r²SCAN. The doped one has the lowest site at the interface, and began from PET-MAD's relaxed structure. Atoms count from 1.", "cell": [[7.6995, 0.0, 0.0], [-3.8497, 6.668, 0.0], [0.0, 0.0, 59.3645]], "boundary_z": 37.83, "held_atoms": [73, 74, 75, 76, 77, 78, 79, 80, 81, 82, 83, 84, 85, 87, 95, 97, 102, 103, 104, 105, 106, 133, 135, 136, 137], "clean": ["Si -0.003 0.026 36.989", "Si 1.909 3.301 36.971", "Si -1.857 3.451 37.050", "Si -0.095 6.568 37.022", "Si 0.038 4.425 36.076", "Si 3.847 4.451 36.265", "Si 5.708 1.147 36.424", "Si 1.915 1.099 36.168", "Si 0.008 4.441 33.764", "Si 3.843 4.448 33.896", "Si 5.740 1.131 33.997", "Si 1.921 1.112 33.829", "Si 3.852 2.231 33.096", "Si 1.938 5.596 33.103", "Si -1.942 5.554 33.063", "Si -0.036 2.196 33.088", "Si 3.852 2.227 30.738", "Si 1.931 5.580 30.741", "Si -1.939 5.557 30.711", "Si -0.023 2.209 30.729", "Si 7.694 0.002 29.917", "Si 1.913 3.341 29.978", "Si 5.767 3.334 29.932", "Si 3.845 0.005 29.950", "Si 7.693 0.003 27.568", "Si 1.916 3.339 27.609", "Si 5.768 3.335 27.578", "Si 3.845 0.004 27.591", "Si -0.004 4.449 26.805", "Si 3.838 4.444 26.799", "Si 5.766 1.114 26.792", "Si 1.921 1.120 26.804", "Si -0.004 4.448 24.446", "Si 3.841 4.445 24.442", "Si 5.767 1.114 24.437", "Si 1.921 1.117 24.445", "Si 3.843 2.225 23.651", "Si 1.918 5.559 23.653", "Si -1.931 5.560 23.663", "Si -0.005 2.226 23.657", "Si 3.845 2.225 21.294", "Si 1.920 5.558 21.296", "Si -1.930 5.559 21.303", "Si -0.004 2.225 21.299", "Si -0.004 0.002 20.513", "Si 1.919 3.336 20.510", "Si -1.929 3.337 20.513", "Si 3.844 0.002 20.512", "Si -0.003 0.002 18.155", "Si 1.921 3.336 18.153", "Si -1.928 3.336 18.155", "Si 3.845 0.001 18.154", "Si -0.004 4.447 17.367", "Si 3.846 4.447 17.368", "Si 5.771 1.113 17.369", "Si 1.921 1.113 17.367", "Si -0.003 4.447 15.009", "Si 3.847 4.447 15.010", "Si 5.772 1.113 15.011", "Si 1.922 1.113 15.010", "Si 3.847 2.224 14.224", "Si 1.922 5.558 14.224", "Si -1.928 5.558 14.223", "Si -0.003 2.224 14.224", "Si 3.848 2.223 11.867", "Si 1.923 5.558 11.867", "Si -1.927 5.557 11.866", "Si -0.002 2.223 11.867", "Si 7.698 0.001 11.080", "Si 1.923 3.335 11.080", "Si 5.773 3.335 11.080", "Si 3.848 0.001 11.080", "Si 0.000 0.000 8.728", "Si 1.925 3.334 8.728", "Si -1.925 3.334 8.728", "Si 3.850 0.000 8.728", "Si 0.000 4.445 7.942", "Si 3.850 4.445 7.942", "Si 5.775 1.111 7.942", "Si 1.925 1.111 7.942", "H 0.000 4.445 6.457", "H 3.850 4.445 6.457", "H 5.775 1.111 6.457", "H 1.925 1.111 6.457", "Si 2.287 1.168 51.659", "Si 2.491 3.436 44.731", "Si 1.581 5.508 50.801", "Si 3.311 1.171 46.487", "Si -0.495 3.458 43.922", "Si 3.984 6.159 40.111", "Si -1.504 6.296 43.937", "Si 6.313 1.844 46.240", "Si -1.431 3.344 48.886", "Si 3.271 2.044 42.216", "Si -0.104 3.111 51.699", "Si 1.782 3.826 40.104", "Si 3.868 3.603 50.452", "Si -0.815 6.386 49.168", "Si 3.232 6.323 44.504", "Si -0.975 5.029 39.561", "Si 6.200 1.301 42.102", "H -1.187 3.105 52.683", "H 4.755 4.374 51.335", "H 2.774 0.407 52.812", "H 2.295 6.449 51.670", "O 2.065 0.166 50.391", "O 0.715 6.342 49.714", "O -0.356 0.714 45.705", "O -2.202 5.630 40.468", "O 1.002 3.012 44.299", "O 2.234 2.674 41.144", "O 4.702 1.626 41.550", "O -0.373 6.230 38.627", "O 2.866 2.672 46.100", "O 1.775 3.212 38.610", "O 2.524 5.002 45.069", "O -0.909 2.472 47.642", "O 3.476 3.057 43.483", "O 0.186 0.079 38.617", "O 0.293 4.436 40.406", "O 2.616 4.533 50.013", "O 2.847 0.781 47.976", "O -1.190 4.918 48.621", "O -3.062 5.897 43.852", "O -1.621 3.825 38.657", "O -0.893 2.714 42.561", "O -0.567 5.029 43.649", "O 2.921 4.956 40.202", "O 2.675 0.153 45.421", "O 4.912 1.086 46.415", "O 6.100 0.307 43.385", "O -1.481 3.035 45.142", "O 0.621 4.569 51.729", "O 2.603 0.710 42.792", "O 3.382 2.294 51.261", "O 0.907 1.902 52.067", "O -0.637 2.844 50.195", "O 4.677 3.134 49.123", "O 7.243 0.670 41.044"], "doped": ["Si -0.004 0.030 37.019", "Si 1.907 3.307 36.973", "Si -1.863 3.446 37.089", "Si -0.098 6.577 37.067", "Si 0.029 4.432 36.091", "Si 3.848 4.455 36.253", "Si 5.698 1.150 36.490", "Si 1.913 1.100 36.163", "Si 0.016 4.439 33.775", "Si 3.835 4.443 33.886", "Ga 5.738 1.133 34.059", "Si 1.923 1.126 33.824", "Si 3.842 2.239 33.063", "Si 1.938 5.590 33.072", "Si -1.940 5.556 33.058", "Si -0.030 2.200 33.060", "Si 3.845 2.233 30.720", "Si 1.933 5.562 30.725", "Si -1.933 5.557 30.705", "Si -0.004 2.218 30.715", "Si 7.698 0.002 29.907", "Si 1.920 3.339 29.920", "Si 5.773 3.333 29.919", "Si 3.851 0.004 29.935", "Si 7.701 0.000 27.555", "Si 1.924 3.337 27.565", "Si 5.775 3.334 27.563", "Si 3.851 0.002 27.575", "Si 0.000 4.449 26.780", "Si 3.850 4.444 26.775", "Si 5.773 1.112 26.778", "Si 1.928 1.113 26.779", "Si 0.001 4.447 24.423", "Si 3.851 4.445 24.419", "Si 5.775 1.112 24.421", "Si 1.928 1.112 24.422", "Si 3.851 2.223 23.633", "Si 1.926 5.557 23.635", "Si -1.924 5.558 23.635", "Si 0.001 2.224 23.639", "Si 3.851 2.223 21.277", "Si 1.926 5.557 21.278", "Si -1.923 5.557 21.278", "Si 0.002 2.223 21.281", "Si 0.001 0.001 20.494", "Si 1.926 3.334 20.493", "Si -1.923 3.334 20.493", "Si 3.851 0.000 20.492", "Si 0.001 0.000 18.136", "Si 1.926 3.334 18.136", "Si -1.923 3.334 18.136", "Si 3.851 0.000 18.135", "Si 0.001 4.446 17.349", "Si 3.851 4.446 17.351", "Si 5.776 1.112 17.350", "Si 1.926 1.112 17.350", "Si 0.001 4.445 14.993", "Si 3.850 4.446 14.994", "Si 5.775 1.112 14.993", "Si 1.925 1.112 14.993", "Si 3.850 2.223 14.208", "Si 1.925 5.557 14.208", "Si -1.925 5.557 14.207", "Si 0.000 2.223 14.207", "Si 3.850 2.223 11.851", "Si 1.925 5.557 11.851", "Si -1.925 5.557 11.851", "Si 0.000 2.223 11.851", "Si 7.699 0.000 11.065", "Si 1.925 3.334 11.066", "Si 5.774 3.334 11.066", "Si 3.850 0.000 11.066", "Si 0.000 0.000 8.714", "Si 1.925 3.334 8.714", "Si -1.925 3.334 8.714", "Si 3.850 0.000 8.714", "Si 0.000 4.445 7.929", "Si 3.850 4.445 7.929", "Si 5.775 1.111 7.929", "Si 1.925 1.111 7.929", "H 0.000 4.445 6.444", "H 3.850 4.445 6.444", "H 5.775 1.111 6.444", "H 1.925 1.111 6.444", "Si 2.287 1.168 51.659", "Si 2.495 3.437 44.728", "Si 1.581 5.508 50.801", "Si 3.313 1.172 46.487", "Si -0.491 3.460 43.922", "Si 3.999 6.149 40.139", "Si -1.500 6.296 43.940", "Si 6.316 1.845 46.240", "Si -1.430 3.345 48.886", "Si 3.276 2.045 42.217", "Si -0.104 3.111 51.699", "Si 1.785 3.826 40.110", "Si 3.868 3.603 50.452", "Si -0.814 6.387 49.168", "Si 3.236 6.324 44.504", "Si -0.984 5.031 39.600", "Si 6.203 1.303 42.103", "H -1.187 3.105 52.683", "H 4.755 4.374 51.335", "H 2.774 0.407 52.812", "H 2.295 6.449 51.670", "O 2.065 0.166 50.391", "O 0.716 6.343 49.714", "O -0.354 0.714 45.706", "O -2.198 5.614 40.534", "O 1.007 3.012 44.295", "O 2.239 2.668 41.143", "O 4.705 1.624 41.550", "O -0.406 6.240 38.664", "O 2.868 2.671 46.098", "O 1.780 3.222 38.611", "O 2.527 5.003 45.069", "O -0.908 2.472 47.643", "O 3.482 3.062 43.480", "O 0.259 0.040 38.637", "O 0.297 4.432 40.419", "O 2.615 4.533 50.013", "O 2.849 0.784 47.977", "O -1.189 4.919 48.621", "O -3.058 5.898 43.853", "O -1.644 3.843 38.690", "O -0.894 2.717 42.562", "O -0.562 5.031 43.651", "O 2.921 4.960 40.216", "O 2.676 0.149 45.426", "O 4.914 1.088 46.413", "O 6.105 0.308 43.385", "O -1.475 3.037 45.144", "O 0.621 4.569 51.729", "O 2.608 0.714 42.800", "O 3.382 2.294 51.261", "O 0.907 1.902 52.067", "O -0.637 2.844 50.195", "O 4.678 3.135 49.123", "O 7.245 0.676 41.042"]}, "notes_on_the_results": {"warnings": ["In r²SCAN a site in the second atomic layer of Si is only 0.07 eV over the interface's lowest and gives a shift of +0.00 eV, so the shift hangs on which is taken.", "The doped cell has a partly filled band. So its step includes the band bending in Si by any carriers that balance the dopant's charge, and isn't a change in the band offset."]}, "run_times": ["r²SCAN relaxation in our DFT code, 33 runs (139 to 140 atoms): 63 to 647 s each on 16 vCPUs (AMD EPYC).", "search of the dopant's sites with the learned potential PET-MAD (139 atoms): 459 s on 16 vCPUs (Intel Xeon).", "r²SCAN single point in our DFT code, 23 runs (2 to 139 atoms): 4 to 273 s each on 16 vCPUs (AMD EPYC).", "r²SCAN single point in our DFT code, 6 runs (139 to 556 atoms): 184 to 1,004 s each on 32 vCPUs (AMD EPYC, Intel Xeon).", "HSE06 single point in our DFT code, 8 runs (139 atoms): 67 to 204 s each on 16 vCPUs (AMD EPYC).", "r²SCAN relaxation in our DFT code, 3 runs (556 atoms): 221 to 520 s each on 32 vCPUs (AMD EPYC).", "r²SCAN band edges of a bulk crystal in our DFT code, 2 runs (2 atoms): 4 to 5 s each on 16 vCPUs (AMD EPYC).", "HSE06 band edges of a bulk crystal in our DFT code (2 atoms): 6 s on 16 vCPUs (AMD EPYC)."]}